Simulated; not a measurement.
{"formula": "YAl", "space_group": "Pm-3m", "property": "relaxed structure and formation energy", "method": {"name": "r²SCAN", "program": "dft", "known_error": "On alloys and other crystals with few anions or none in our tests, it missed measured formation enthalpies by 0.05 eV per atom and volumes by 1.5% on average. Its competing phases and elements may have used one too. Put on one zero, their energies agreed within 0.13 meV per atom in nine of ten, but about one magnetic run in fifty ended in another state."}, "notes": ["A learned potential took the relaxation's first steps, and DFT finished it. No distortion of lower symmetry was looked for, except any that an order of spins or orbitals brings, so the crystal may be unstable against one.", "The hull is built from a list of measured and predicted phases of these elements, in the same method. Most of those were relaxed by a learned potential and then loosely by DFT, which in a few left the potential's cell as it was.", "In our tests the cohesive energies of 22 transition metals missed by 0.4 eV per atom on average, and a compound carries its elements' errors in proportion.", "The states at the Fermi level are averaged over about 0.1 eV.", "The formation energy is relative to hcp Y (ferromagnetic in r²SCAN, unlike the real metal; the moments lower it by about 40 meV per atom) and fcc Al.", "A real form can lie above another if it is made at high pressure or temperature. DFT can also misrank two forms, as r²SCAN puts rutile above anatase, and hcp Co above bcc."], "values": {"formation_energy_eV_per_atom": -0.438, "energy_above_hull_meV_per_atom": 41, "cohesive_energy_eV_per_atom": 4.29, "band_gap_eV": 0.0, "states_at_fermi_level_per_eV_per_atom": 0.32, "unenhanced_sommerfeld_coefficient_mJ_per_K2_per_mol_of_atoms": 0.74, "density_g_per_cm3": 4.12, "volume_Å3_per_atom": 23.36, "magnetic_order": "none", "dimensions_of_bonding": 3, "is_polar": false, "nearest_neighbours_Å": {"Y–Al": 3.12}, "neighbours": {"Y": "8 Al at 3.12 Å and 6 Y at 3.60 Å", "Al": "8 Y at 3.12 Å [cube]"}, "shortest_distances_of_other_pairs_Å": {"Al–Al": 3.6}, "lowest_mixture_of_other_formulas": [{"formula": "Y3Al2", "space_group": "I4/mcm", "share_of_atoms": 0.625, "formation_energy_eV_per_atom": -0.4, "structure_is_by_analogy": true}, {"formula": "YAl2", "space_group": "Fd-3m", "share_of_atoms": 0.375, "formation_energy_eV_per_atom": -0.581, "structure_is_from": "the Materials Project"}], "energy_above_that_mixture_meV_per_atom": 30}, "measured": ["Measured on YAl (Cmcm): density 3.921 g/cm³ (X-ray density)."], "structure": {"cell": {"a": 3.602}, "sites": [["Y", "1a", 0, 0, 0], ["Al", "1b", 0.5, 0.5, 0.5]], "relaxed_in": "r²SCAN", "before_relaxation": {"source": "a calculated one from the Materials Project", "space_group": "Pm-3m", "cell": {"a": 3.599}, "sites": [["Y", "1a", 0, 0, 0], ["Al", "1b", 0.5, 0.5, 0.5]]}}, "notes_on_the_results": {"notes": ["The crystal lies 41 meV per atom above another structure of this formula, one built by analogy with a form of TbAl, in space group Pbcm. That structure has a formation energy of −0.479 eV per atom and 23.5 Å³ per atom, and is listed with 16 atoms in its primitive cell. On its own mesh of k-points, that structure's gap is zero in r²SCAN.", "The relaxed crystal is itself among the listed phases, one from the Materials Project, and the Materials Project or the COD lists a sample in its space group.", "No lower state came from starting with parallel spins."]}, "run_times": {"relaxation_and_ground_state": ["r²SCAN single point, 4 runs (2 atoms): from 5 s (256 k-points, spin-polarised) to 6 s (1,372 k-points, spin-polarised, light settings) on 4 vCPUs (AMD EPYC), summing to 21 s.", "r²SCAN relaxation, 2 runs (2 atoms, 4 steps): 6 s (2,048 k-points) and 8 s (4,394 k-points) on 4 vCPUs (AMD EPYC).", "r²SCAN single point with band energies (2 atoms, 11×11×11 k-mesh, bands at 176 k-points): 6 s on 4 vCPUs (AMD EPYC).", "Together these used 2.7 vCPU-minutes."]}}